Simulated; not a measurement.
{"formula": "CaCo4In6", "space_group": "I-42m", "property": "plasma frequency and Fermi velocity", "method": {"name": "r²SCAN", "program": "The DFT code and BoltzTraP2 26.3.1", "known_error": "In our tests on 28 metals, its plasma frequencies missed the measured ones by 13% in the median and were mostly too high, most of all in the magnets Fe and FeSn, at 1.7 and 2.6 times the measured."}, "notes": ["BoltzTraP2 interpolated the bands from 228 irreducible k-points. The sums over the Fermi surface are at 300 K, without spin–orbit coupling, averaged over magnetic domains. The plasma frequency is Drude's, unscreened. All electrons are taken to have one mean free path λ, which isn't calculated. Correlations that make electrons heavier are left out.", "These are the figures of the magnetic order that is given, and can change much with that order.", "The remaining notes are on the crystal's structure and ground state.", "r²SCAN puts the magnetic metals Cr, Fe and Co too low in energy beside many of their compounds, so one that has been made can seem unstable, most of all where that element is among its competing phases.", "r²SCAN can give a metal moments that are too large, or that the real one lacks, and can choose the wrong order."], "caution": "Some of these results are doubtful; see the notes after them.", "structure": {"cell": {"a": 6.74, "c": 9.606}, "sites": [["Ca", "2a", 0, 0, 0], ["Co", "8i", 0.149, 0.149, 0.4357], ["In", "4c", 0, 0.5, 0], ["In", "8i", 0.1873, 0.1873, 0.7178]], "relaxed_in": "r²SCAN", "starting_structure": "a calculated one from the Alexandria database"}, "values": {"plasma_frequency_eV": 0.32, "rms_fermi_velocity_1e5_m_per_s": 1.0, "resistivity_times_mean_free_path_1e-16_ohm_m2": 528, "lowest_plasma_frequency_eV": 0.3, "highest_plasma_frequency_eV": 0.33, "resistivity_times_mean_free_path_along_best_axis_1e-16_ohm_m2": 507, "resistivity_times_mean_free_path_along_worst_axis_1e-16_ohm_m2": 575}, "ground_state": {"method": "r²SCAN", "program": "dft", "energy_above_hull_meV_per_atom": 81, "magnetic_order": "antiferromagnetic"}, "notes_on_the_results": {"notes": ["The plasma frequency is 0.33 eV in the ab plane and 0.30 along c, with a root mean square of 0.32. On their own k-mesh, these sums have 0.078 states per eV and atom at the Fermi level.", "The resistivity times λ is 507 × 10⁻¹⁶ Ω m² in the ab plane and 575 along c, with a harmonic mean of 528.", "In this method it has few carriers, whose number rests on a slight overlap of the bands, so these figures are only rough.", "The remaining notes are on the crystal's structure and ground state.", "In its magnetic order, a distortion shifts atoms by up to 0.06 Å, which is averaged out in the structure that is given."]}, "run_times": {"this_property": ["r²SCAN single point with band energies, 5 runs (22 atoms, 216 k-points, spin-polarised): from 2.2 min (bands at 93 k-points) to 7.6 min (bands at 320 k-points) on 16 vCPUs (Intel Xeon), summing to 24 min.", "BoltzTraP2, band interpolation and Boltzmann transport, 3 runs (22 atoms, 22 bands): from 3 s (42 irreducible k-points) to 4 s (228 irreducible k-points) on 4 vCPUs (AMD EPYC), summing to 10 s.", "Together these used 6.4 vCPU-hours."]}}